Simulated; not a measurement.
{"series": "On SrF₂(111), one Sr atom takes one OiPr after another", "what_changes": "their number", "about": "These values are gathered from the members' own records, and the series may have further members that aren't given here. A pair of members is compared in the methods that have both. The methods disagree on it if two put it in opposite orders, each by more than any stated margin, and it's otherwise too close to tell if one is within that margin. Signs are counted likewise. A percentage is null where the mean size is within the margin. Agreement between methods doesn't show that they're right.", "quantities": [{"quantity": "the energy to take up the last ligand from its acid, in eV", "methods_and_checks": ["A model of a step in thermal atomic layer etching. Materials and reagents are varied systematically, so this pair needn't be a known or workable etch. Each value is the energy of its equation's right side less the left, so a large positive one is a very unfavourable step. What isn't in square brackets is a gas. Each gas is the one written molecule, though some would condense or form dimers, as those of Al and Ga do strongly. Plane-wave PAW DFT, with no zero-point terms. Learned potentials proposed the structures, r²SCAN+rVV10 converged them, and any other method is a single point on those. RPBE has no dispersion term, so can put a state that dispersion binds, as it does a large adsorbed molecule, far too high. This sort missed our check against the temperatures at which chlorosilanes and TiCl₄ begin to etch fluoride powders, which tests only an order. Over 17 cases, the energy of an atom's whole removal from one flat face in r²SCAN+rVV10 put 28 of 38 like pairs (74%) in the measured order, where the mark was 75% and chance gives 50%. Those cases rest on seven slabs, and no other ligand or sort of surface was tested. With two or more ligands on the atom, one search alone can miss a far lower form. "], "members": [{"member": "1", "note": "[surface] + iPrOH → [Sr with 1 OiPr] + HF. OiPr is isopropoxide.", "r²SCAN+rVV10": 0.71, "HSE06-D3(BJ)": 0.57, "rev-vdW-DF2": 0.7, "RPBE": 1.11, "ωB97M-V": 0.68}, {"member": "2", "note": "[Sr with 1 OiPr] + iPrOH → [Sr with 2 OiPr] + HF. OiPr is isopropoxide.", "r²SCAN+rVV10": 0.7, "HSE06-D3(BJ)": 0.55, "rev-vdW-DF2": 0.69, "RPBE": 1.2, "ωB97M-V": 0.66}], "agreement": {"margin": 0.03, "all methods but RPBE": {"on_each_member's_sign": {"agree": 2, "disagree": 0}, "on_each_pair's_order": {"agree": 0, "disagree": 0, "too_close_to_tell": 1}}, "all methods": {"on_each_member's_sign": {"agree": 2, "disagree": 0}, "on_each_pair's_order": {"agree": 0, "disagree": 0, "too_close_to_tell": 1}}, "HSE06-D3(BJ) against r²SCAN+rVV10": {"on_each_member's_sign": {"agree": 2, "disagree": 0}, "on_each_pair's_order": {"agree": 0, "disagree": 0, "too_close_to_tell": 1}, "mean_difference": -0.145, "mean_absolute_difference_as_percent_of_the_mean_size": 20.6, "mean_absolute_difference_in_changes_between_members_as_percent_of_their_mean_size": null}, "rev-vdW-DF2 against r²SCAN+rVV10": {"on_each_member's_sign": {"agree": 2, "disagree": 0}, "on_each_pair's_order": {"agree": 0, "disagree": 0, "too_close_to_tell": 1}, "mean_difference": -0.01, "mean_absolute_difference_as_percent_of_the_mean_size": 1.4, "mean_absolute_difference_in_changes_between_members_as_percent_of_their_mean_size": null}, "ωB97M-V against r²SCAN+rVV10": {"on_each_member's_sign": {"agree": 2, "disagree": 0}, "on_each_pair's_order": {"agree": 0, "disagree": 0, "too_close_to_tell": 1}, "mean_difference": -0.035, "mean_absolute_difference_as_percent_of_the_mean_size": 5.0, "mean_absolute_difference_in_changes_between_members_as_percent_of_their_mean_size": null}, "RPBE against r²SCAN+rVV10": {"on_each_member's_sign": {"agree": 2, "disagree": 0}, "on_each_pair's_order": {"agree": 0, "disagree": 0, "too_close_to_tell": 1}, "mean_difference": 0.45, "mean_absolute_difference_as_percent_of_the_mean_size": 63.8, "mean_absolute_difference_in_changes_between_members_as_percent_of_their_mean_size": null}}}, {"quantity": "the energy for the atom to leave with its ligands, in eV", "methods_and_checks": ["A model of a step in thermal atomic layer etching. Materials and reagents are varied systematically, so this pair needn't be a known or workable etch. Each value is the energy of its equation's right side less the left, so a large positive one is a very unfavourable step. What isn't in square brackets is a gas. Each gas is the one written molecule, though some would condense or form dimers, as those of Al and Ga do strongly. Plane-wave PAW DFT, with no zero-point terms. Learned potentials proposed the structures, r²SCAN+rVV10 converged them, and any other method is a single point on those. RPBE has no dispersion term, so can put a state that dispersion binds, as it does a large adsorbed molecule, far too high. This sort missed our check against the temperatures at which chlorosilanes and TiCl₄ begin to etch fluoride powders, which tests only an order. Over 17 cases, the energy of an atom's whole removal from one flat face in r²SCAN+rVV10 put 28 of 38 like pairs (74%) in the measured order, where the mark was 75% and chance gives 50%. Those cases rest on seven slabs, and no other ligand or sort of surface was tested. With two or more ligands on the atom, one search alone can miss a far lower form. "], "members": [{"member": "1", "note": "[Sr with 1 OiPr] → [vacancy] + SrF(OiPr).", "r²SCAN+rVV10": 6.79, "HSE06-D3(BJ)": 6.74, "rev-vdW-DF2": 6.2, "RPBE": 4.67, "ωB97M-V": 6.88}, {"member": "2", "note": "[Sr with 2 OiPr] → [vacancy] + Sr(OiPr)₂.", "r²SCAN+rVV10": 6.78, "HSE06-D3(BJ)": 6.85, "rev-vdW-DF2": 6.19, "RPBE": 4.2, "ωB97M-V": 6.91}], "agreement": {"margin": 0.03, "all methods but RPBE": {"on_each_member's_sign": {"agree": 2, "disagree": 0}, "on_each_pair's_order": {"agree": 0, "disagree": 0, "too_close_to_tell": 1}}, "all methods": {"on_each_member's_sign": {"agree": 2, "disagree": 0}, "on_each_pair's_order": {"agree": 0, "disagree": 1}}, "HSE06-D3(BJ) against r²SCAN+rVV10": {"on_each_member's_sign": {"agree": 2, "disagree": 0}, "on_each_pair's_order": {"agree": 0, "disagree": 0, "too_close_to_tell": 1}, "mean_difference": 0.01, "mean_absolute_difference_as_percent_of_the_mean_size": 0.9, "mean_absolute_difference_in_changes_between_members_as_percent_of_their_mean_size": null}, "rev-vdW-DF2 against r²SCAN+rVV10": {"on_each_member's_sign": {"agree": 2, "disagree": 0}, "on_each_pair's_order": {"agree": 0, "disagree": 0, "too_close_to_tell": 1}, "mean_difference": -0.59, "mean_absolute_difference_as_percent_of_the_mean_size": 8.7, "mean_absolute_difference_in_changes_between_members_as_percent_of_their_mean_size": null}, "ωB97M-V against r²SCAN+rVV10": {"on_each_member's_sign": {"agree": 2, "disagree": 0}, "on_each_pair's_order": {"agree": 0, "disagree": 0, "too_close_to_tell": 1}, "mean_difference": 0.11, "mean_absolute_difference_as_percent_of_the_mean_size": 1.6, "mean_absolute_difference_in_changes_between_members_as_percent_of_their_mean_size": null}, "RPBE against r²SCAN+rVV10": {"on_each_member's_sign": {"agree": 2, "disagree": 0}, "on_each_pair's_order": {"agree": 0, "disagree": 0, "too_close_to_tell": 1}, "mean_difference": -2.35, "mean_absolute_difference_as_percent_of_the_mean_size": 34.6, "mean_absolute_difference_in_changes_between_members_as_percent_of_their_mean_size": null}}}, {"quantity": "the energy of the whole removal from this site, in eV", "methods_and_checks": ["A model of a step in thermal atomic layer etching. Materials and reagents are varied systematically, so this pair needn't be a known or workable etch. Each value is the energy of its equation's right side less the left, so a large positive one is a very unfavourable step. What isn't in square brackets is a gas. Each gas is the one written molecule, though some would condense or form dimers, as those of Al and Ga do strongly. Plane-wave PAW DFT, with no zero-point terms. Learned potentials proposed the structures, r²SCAN+rVV10 converged them, and any other method is a single point on those. RPBE has no dispersion term, so can put a state that dispersion binds, as it does a large adsorbed molecule, far too high. This sort missed our check against the temperatures at which chlorosilanes and TiCl₄ begin to etch fluoride powders, which tests only an order. Over 17 cases, the energy of an atom's whole removal from one flat face in r²SCAN+rVV10 put 28 of 38 like pairs (74%) in the measured order, where the mark was 75% and chance gives 50%. Those cases rest on seven slabs, and no other ligand or sort of surface was tested. With two or more ligands on the atom, one search alone can miss a far lower form. "], "members": [{"member": "1", "note": "[surface] + iPrOH → [vacancy] + SrF(OiPr) + HF.", "r²SCAN+rVV10": 7.5, "HSE06-D3(BJ)": 7.31, "rev-vdW-DF2": 6.9, "RPBE": 5.78, "ωB97M-V": 7.56}, {"member": "2", "note": "[surface] + 2 iPrOH → [vacancy] + Sr(OiPr)₂ + 2 HF.", "r²SCAN+rVV10": 8.2, "HSE06-D3(BJ)": 7.97, "rev-vdW-DF2": 7.58, "RPBE": 6.52, "ωB97M-V": 8.25}], "agreement": {"margin": 0.03, "all methods but RPBE": {"on_each_member's_sign": {"agree": 2, "disagree": 0}, "on_each_pair's_order": {"agree": 1, "disagree": 0}}, "all methods": {"on_each_member's_sign": {"agree": 2, "disagree": 0}, "on_each_pair's_order": {"agree": 1, "disagree": 0}}, "HSE06-D3(BJ) against r²SCAN+rVV10": {"on_each_member's_sign": {"agree": 2, "disagree": 0}, "on_each_pair's_order": {"agree": 1, "disagree": 0}, "mean_difference": -0.21, "mean_absolute_difference_as_percent_of_the_mean_size": 2.7, "mean_absolute_difference_in_changes_between_members_as_percent_of_their_mean_size": 5.7}, "rev-vdW-DF2 against r²SCAN+rVV10": {"on_each_member's_sign": {"agree": 2, "disagree": 0}, "on_each_pair's_order": {"agree": 1, "disagree": 0}, "mean_difference": -0.61, "mean_absolute_difference_as_percent_of_the_mean_size": 7.8, "mean_absolute_difference_in_changes_between_members_as_percent_of_their_mean_size": 2.9}, "ωB97M-V against r²SCAN+rVV10": {"on_each_member's_sign": {"agree": 2, "disagree": 0}, "on_each_pair's_order": {"agree": 1, "disagree": 0}, "mean_difference": 0.055, "mean_absolute_difference_as_percent_of_the_mean_size": 0.7, "mean_absolute_difference_in_changes_between_members_as_percent_of_their_mean_size": 1.4}, "RPBE against r²SCAN+rVV10": {"on_each_member's_sign": {"agree": 2, "disagree": 0}, "on_each_pair's_order": {"agree": 1, "disagree": 0}, "mean_difference": -1.7, "mean_absolute_difference_as_percent_of_the_mean_size": 21.7, "mean_absolute_difference_in_changes_between_members_as_percent_of_their_mean_size": 5.7}}}, {"quantity": "the energy of the whole removal from the bulk crystal, in eV", "methods_and_checks": ["A model of a step in thermal atomic layer etching. Materials and reagents are varied systematically, so this pair needn't be a known or workable etch. Each value is the energy of its equation's right side less the left, so a large positive one is a very unfavourable step. What isn't in square brackets is a gas. Each gas is the one written molecule, though some would condense or form dimers, as those of Al and Ga do strongly. Plane-wave PAW DFT, with no zero-point terms. Learned potentials proposed the structures, r²SCAN+rVV10 converged them, and any other method is a single point on those. RPBE has no dispersion term, so can put a state that dispersion binds, as it does a large adsorbed molecule, far too high. This sort missed our check against the temperatures at which chlorosilanes and TiCl₄ begin to etch fluoride powders, which tests only an order. Over 17 cases, the energy of an atom's whole removal from one flat face in r²SCAN+rVV10 put 28 of 38 like pairs (74%) in the measured order, where the mark was 75% and chance gives 50%. Those cases rest on seven slabs, and no other ligand or sort of surface was tested. With two or more ligands on the atom, one search alone can miss a far lower form. "], "members": [{"member": "1", "note": "[Sr's share of the crystal] + iPrOH → SrF(OiPr) + HF.", "r²SCAN+rVV10": 5.34, "HSE06-D3(BJ)": 5.24, "rev-vdW-DF2": 4.88, "RPBE": 4.02, "ωB97M-V": 5.32}, {"member": "2", "note": "[Sr's share of the crystal] + 2 iPrOH → Sr(OiPr)₂ + 2 HF.", "r²SCAN+rVV10": 6.04, "HSE06-D3(BJ)": 5.9, "rev-vdW-DF2": 5.56, "RPBE": 4.76, "ωB97M-V": 6.01}], "agreement": {"margin": 0.03, "all methods but RPBE": {"on_each_member's_sign": {"agree": 2, "disagree": 0}, "on_each_pair's_order": {"agree": 1, "disagree": 0}}, "all methods": {"on_each_member's_sign": {"agree": 2, "disagree": 0}, "on_each_pair's_order": {"agree": 1, "disagree": 0}}, "HSE06-D3(BJ) against r²SCAN+rVV10": {"on_each_member's_sign": {"agree": 2, "disagree": 0}, "on_each_pair's_order": {"agree": 1, "disagree": 0}, "mean_difference": -0.12, "mean_absolute_difference_as_percent_of_the_mean_size": 2.1, "mean_absolute_difference_in_changes_between_members_as_percent_of_their_mean_size": 5.7}, "rev-vdW-DF2 against r²SCAN+rVV10": {"on_each_member's_sign": {"agree": 2, "disagree": 0}, "on_each_pair's_order": {"agree": 1, "disagree": 0}, "mean_difference": -0.47, "mean_absolute_difference_as_percent_of_the_mean_size": 8.3, "mean_absolute_difference_in_changes_between_members_as_percent_of_their_mean_size": 2.9}, "ωB97M-V against r²SCAN+rVV10": {"on_each_member's_sign": {"agree": 2, "disagree": 0}, "on_each_pair's_order": {"agree": 1, "disagree": 0}, "mean_difference": -0.025, "mean_absolute_difference_as_percent_of_the_mean_size": 0.4, "mean_absolute_difference_in_changes_between_members_as_percent_of_their_mean_size": 1.4}, "RPBE against r²SCAN+rVV10": {"on_each_member's_sign": {"agree": 2, "disagree": 0}, "on_each_pair's_order": {"agree": 1, "disagree": 0}, "mean_difference": -1.3, "mean_absolute_difference_as_percent_of_the_mean_size": 22.8, "mean_absolute_difference_in_changes_between_members_as_percent_of_their_mean_size": 5.7}}}]}